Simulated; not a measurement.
{"formula": "LaNi2", "space_group": "Fd-3m", "property": "dilute substitutional solute", "of": {"solute": "Fe"}, "method": {"name": "r²SCAN supercell, relaxed in a fixed cell and corrected for its strain", "program": "dft", "known_error": "In pure non-magnetic metals, plain r²SCAN missed 22 measured heats of solution by 0.13 eV on average and up to 0.5, 32 changes of volume by 0.6 Å³ and up to 3.8, with transition metals' the worst, and 18 bindings with a vacancy by 0.07 eV and up to 0.2, and all three heats at saturation were 0.3 to 0.7 eV too high; no compound was checked."}, "notes": ["One atom of Fe took the place of one of Ni or La in a supercell of 48 atoms that repeats every 10.3 Å, and the atoms were relaxed in the fixed cell. Each of two unlike sites was calculated."], "caution": "Some of these results are doubtful; see the notes after them.", "structure": {"origin_choice": 2, "cell": {"a": 7.311}, "sites": [["La", "8a", 0.125, 0.125, 0.125], ["Ni", "16d", 0.5, 0.5, 0.5]], "relaxed_in": "r²SCAN", "starting_structure": "a calculated one from the Materials Project"}, "values": {"replaces": "Ni", "heat_of_solution_from_its_element_eV": 0.59, "chemical_potential_of_the_replaced_atom_for_that_heat_from_its_element_eV": -0.3, "heat_of_solution_at_saturation_eV": 0.59, "change_of_volume_Å3_per_solute_atom": 4.1, "solute_moment_μB": 2.8}, "ground_state": {"method": "r²SCAN", "program": "dft", "energy_above_hull_meV_per_atom": 25, "magnetic_order": "none"}, "notes_on_the_results": {"notes": ["Its heat of solution on Ni is 0.59 eV, counted from ferromagnetic bcc Fe (space group Im-3m). By these energies the host lies above a mixture of other phases, and so can't grow in equilibrium. The conditions that those would set stand in for its growth, with a chemical potential, counted from the element at 0 K, of −0.30 eV for Ni. The heat would be 0.93 eV on La. None of the compounds of Fe that were calculated would form first in that growth, so the heat at saturation is the same. The higher the heat at saturation, the less dissolves. The host lies 25 meV per atom above its competing phases of other formulas, and is taken as level with them for the chemical potentials, which is a convention: setting them by the host and some of those phases could move a heat by many times that much. r²SCAN puts the magnetic metal Fe too low in energy beside many of its compounds, so a heat that is counted from it may be some tenths of an eV too high, above all where the solute loses its moment.", "With the Fe on Ni, relaxing moves the nearest atoms: 6 Ni by 0.04 Å inwards; 6 La by 0.08 Å outwards. The Fe stays on the site, and as nearest neighbours has 6 Ni at 2.55 Å and 6 La at 3.11 Å. By the cell's stress and the host's bulk modulus, each atom of Fe would swell the crystal by 4.1 Å³, or 25% of a mean atom's volume. The Fe has a moment of 2.79 μB. A real solute's may fluctuate or be screened, which this calculation can't show, and its size and heat depend on it. The cell has a net moment of 2.58 μB, along the solute's. The host's largest moments, up to 0.15 μB, are on 6 Ni at 2.6 Å from the solute's site.", "On La the Fe would change the volume by −9.7 Å³, ends 0.54 Å off the site, has a moment of 2.94 μB, and has 6 Ni at 2.50 to 2.86 Å and 2 La at 2.81 Å.", "No site between the atoms was calculated. Each cell was relaxed again after the Fe had been pushed 0.3 Å off its place, so that no symmetry could hold it. That lowered the cell's energy by 0.07 eV for the lone Fe on La, and the results above are for that form. A lower form may still have been missed. Zero-point motion and the entropy of vibrations are left out."]}, "run_times": {"this_property": ["Choice of a supercell: 3 s on 16 vCPUs (AMD EPYC).", "r²SCAN single point, 3 runs (6 atoms, 12×12×12 k-mesh): 11 to 16 s each on 4 vCPUs (Intel Xeon), summing to 38 s.", "r²SCAN single point, 5 runs (48 atoms, spin-polarised): from 28 s to 4.1 min (both of those: 3×3×3 k-mesh) on 16 vCPUs, summing to 9.5 min.", "r²SCAN single point (48 atoms, 6×6×6 k-mesh, spin-polarised): 17 min on 32 vCPUs (Intel Xeon).", "r²SCAN relaxation in a fixed cell, 9 runs (48 atoms, 3×3×3 k-mesh): from 19 s (4 steps) to 13 min (spin-polarised, 11 steps) on 16 vCPUs, summing to 24 min.", "Together these used 18 vCPU-hours.", "Its runs, timed or not, include those on the perfect crystal, but not any shared ones behind its elements' energies and its competing phases."]}}